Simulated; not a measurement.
{"formula": "CaFeO2", "space_group": "P-42_1m", "property": "electric field gradients and quadrupole couplings", "method": {"name": "r²SCAN+U (U = 2.5 eV on Fe)", "program": "dft", "known_error": "In our tests on 74 crystals, none a known magnet or with a U, 83 quadrupole couplings lay typically 10% from the measured ones, but small ones can be far off, and in four salts with nearly degenerate d orbitals Fe's Mössbauer splittings were mostly 1.6 to 3 times too large."}, "notes": ["The gradients are for atoms at rest. Vzz is the tensor's principal value of largest size. A coupling is the size of eQVzz/h, for the isotope's tabulated quadrupole moment Q (Stone, IAEA, INDC(NDS)-0833, 2021).", "The gradients are those of the magnetic state, whose order, uneven filling of the orbitals or slight distortion can give a site a gradient or an asymmetry that the structure's symmetry forbids. Where it makes a site's atoms differ, the largest is given. An NQR line leaves out the hyperfine field of that order, which would split it.", "The remaining notes are on the crystal's structure and ground state.", "In our tests on oxides, the gap in r²SCAN with a U missed measured ones by 0.5 eV on average, and was about as often too wide as too narrow.", "r²SCAN+U can choose the wrong magnetic order, or give one to a crystal that really has none."], "caution": "The crystal's structure or ground state is in some doubt; see the notes after the results.", "values": {"sites": {"Ca": {"Vzz_1e21_V_per_m2": 1.58, "asymmetry": 0.26, "isotope": "43Ca", "quadrupole_coupling_size_MHz": 1.56, "highest_NQR_line_MHz": 0.332}, "Fe": {"Vzz_1e21_V_per_m2": -0.65, "asymmetry": 0.0}, "O": {"Vzz_1e21_V_per_m2": 4.59, "asymmetry": 0.71, "Vzz_axis": "at right angles to c", "isotope": "17O", "quadrupole_coupling_size_MHz": 2.84, "highest_NQR_line_MHz": 0.788}}}, "structure": {"cell": {"a": 5.507, "c": 3.379}, "sites": [["Ca", "2c", 0, 0.5, 0.4164], ["Fe", "2a", 0, 0, 0], ["O", "4e", 0.222, 0.722, 0.8883]], "relaxed_in": "r²SCAN+U (U = 2.5 eV on Fe)", "starting_structure": "a calculated one from the Materials Project"}, "ground_state": {"method": "r²SCAN+U", "program": "dft", "energy_above_hull_meV_per_atom": 35, "magnetic_order": "antiferromagnetic"}, "notes_on_the_results": {"notes": ["By Löwdin's projections, O's p orbital along the axis of Vzz holds 1.67 electrons, and the two across it 1.75 each on average. These counts move charge from anions to cations, so they compare only between sites with like neighbours, and to about 0.03 electron. In our tests an imbalance of under 0.2 electron followed the gradient poorly.", "The remaining notes are on the crystal's structure and ground state.", "The lowest calculated mixture of competing phases rests on the fitted energy of Fe, with which that metal's compounds are usually off by 0.1 eV for each of its atoms, and seldom by over 0.3. Alloys and other metal-rich compounds of Fe are left out in r²SCAN+U, and one of them might lower the mixture.", "The electrons with a U may settle in several states, and this is the lowest that a search found in this cell."]}, "run_times": {"this_property": ["r²SCAN+U single point with electric field gradients (16 atoms, 192 k-points, spin-polarised): 37 s on 4 vCPUs (AMD EPYC).", "r²SCAN+U single point (16 atoms, 192 k-points, spin-polarised): 43 s on 4 vCPUs (AMD EPYC).", "Together these used 5.3 vCPU-minutes."]}}